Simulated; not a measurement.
{"material": "amorphous B₆₀H₂₈Si₁₂ at 1.875 g/cm³", "family": "covalent amorphous films", "design": {"base": "B", "second": "H", "second_percent": 28, "third": "Si", "third_percent": 12, "fourth": null, "fourth_percent": 0, "packing": 88}, "nominal_atomic_percent": {"B": 60.0, "H": 28.0, "Si": 12.0}, "method": "One cell of this glass, which learned potentials quenched from the melt and DFT then relaxed. One cell's values scatter about the glass's. Springs hindered gas molecules from forming while it was hot, and where there is Si they also hinder any O from bonding to C or H. The density is an input. So fast a quench leaves far more dangling bonds than a real film has, and the composition may really crystallise or unmix. VASP then calculated the cells in r²SCAN+rVV10 at one k-point, without spin. A cell counts as relaxed if no force is over 0.15 eV/Å. A learned potential proposes how the ions follow a strain or a field, and directions in which it slides are pinned. That can leave one cell's modulus a fifth too high. The moduli are Voigt's averages, an upper bound. Neighbours are counted within 0.4 Å of the sum of their covalent radii but not across four-membered rings, and their means are over the atoms other than hydrogen. The mean bond length averages each kind of bond's median, and leaves out bonds to hydrogen. The formation energy is from the elements' crystals and molecules, whose runs had their own cutoff and k-meshes, with no correction. The electrons' responses are plain r²SCAN's. The spectrum is of independent electrons on a finer mesh, with the empty bands raised by HSE06's shift. The index is at 633 nm, from ε∞ in a finite field, with that spectrum's dispersion. A defect's absorption can pull a cell's index below √ε∞.", "check_against_measurements": {"summary": "Against measurements on deposited films, at their measured densities, this method's mean error, and its root-mean-square error in a change, were: Young's modulus 15% high and 31% (9 cases, and 4 with no value); index 31% high and 76% (10 cases, and 7 with no value); dielectric constant κ 4% low and 23% (13 cases, and 1 with no value). Over amorphous materials of all sorts, they were 1% high and 2% for 50 bond lengths, and 1% high and 13% for 53 coordination numbers. The index did no better than predicting no change. No formation energy or thermal conductivity was compared.", "properties": {"Young's modulus": {"bar": "missed, with an error in a change of 31%, against a bar of 22% and 143% for predicting no change", "least_change_taken_as_resolved": "37%"}, "dielectric constant κ": {"bar": "missed, with an error in a change of 23%, against a bar of 15% and 40% for predicting no change", "least_change_taken_as_resolved": "27%"}, "mean bond length": {"bar": "missed, with an error in a change of 2.7% among films, against a bar of 2% and 22% for predicting no change", "least_change_taken_as_resolved": "4%"}, "mean coordination number": {"bar": "missed, with an error in a change of 13% (15% among films), against a bar of 10% and 69% for predicting no change", "least_change_taken_as_resolved": "17%"}}, "failed": {"refractive index": "an error in a change of 76%, against a bar of 3.5% and 18% for predicting no change"}}, "atoms_in_the_cell": {"B": 75, "H": 35, "Si": 15}, "density_g_per_cm3": 1.875, "youngs_modulus_gpa": 132.067, "mean_coordination": 5.667, "mean_bond_length_angstrom": 1.864, "formation_energy_ev_per_atom": 0.131, "pressure_gpa": 0.032, "bulk_modulus_gpa": 71.718, "shear_modulus_gpa": 55.347, "failures": [], "structure_from_the_learned_potential": {"cubic_cell_side_angstrom": 10.392, "positions_angstrom": {"B": [[1.66, 3.917, 5.24], [8.619, 9.363, 5.581], [4.049, 1.513, 5.802], [2.321, 2.217, 5.595], [1.714, 2.595, 9.941], [3.928, 3.399, 3.486], [2.464, 3.616, 6.731], [9.469, 1.631, 0.295], [7.891, 7.242, 7.6], [10.148, 2.202, 7.818], [5.791, 3.896, 5.434], [5.439, 8.352, 8.885], [4.498, 4.913, 4.512], [8.839, 6.834, 8.962], [4.869, 5.125, 6.204], [10.057, 8.344, 5.413], [8.074, 6.355, 6.011], [8.291, 9.083, 7.42], [3.479, 1.851, 4.236], [9.398, 4.982, 6.43], [4.06, 9.436, 8.774], [8.779, 5.658, 10.313], [5.122, 7.658, 1.971], [4.487, 10.382, 1.256], [3.8, 4.441, 7.368], [5.427, 2.39, 6.256], [3.381, 7.919, 2.149], [9.15, 3.022, 4.521], [2.977, 6.994, 9.767], [0.45, 4.154, 1.308], [0.452, 7.739, 6.851], [7.723, 4.461, 0.505], [2.436, 8.175, 0.658], [4.481, 9.199, 2.548], [3.067, 5.122, 5.81], [5.229, 9.758, 10.102], [2.659, 8.649, 9.354], [3.008, 9.554, 1.689], [5.116, 2.409, 4.543], [9.479, 9.742, 8.487], [2.248, 2.963, 3.921], [0.481, 8.711, 8.316], [10.38, 4.313, 5.154], [6.913, 7.233, 4.852], [5.951, 8.414, 5.877], [5.778, 9.221, 1.391], [9.195, 4.84, 1.467], [10.258, 9.46, 6.849], [6.589, 8.383, 7.568], [8.502, 4.203, 9.346], [3.379, 9.979, 10.326], [9.376, 3.828, 7.884], [1.174, 1.541, 8.669], [2.813, 4.625, 4.059], [6.529, 6.924, 6.551], [9.894, 0.919, 9.058], [9.439, 6.602, 7.104], [5.868, 7.921, 0.207], [0.722, 1.187, 10.333], [9.493, 3.107, 1.609], [7.13, 8.996, 4.725], [8.314, 1.755, 1.599], [3.979, 2.667, 7.25], [8.966, 2.35, 3.031], [3.826, 7.749, 8.43], [7.067, 9.68, 6.374], [0.22, 2.842, 0.275], [0.09, 7.033, 8.438], [5.397, 3.812, 7.178], [8.549, 7.909, 4.552], [0.066, 5.625, 0.547], [9.32, 2.691, 9.322], [3.931, 6.789, 0.867], [9.728, 8.255, 9.556], [4.775, 6.848, 9.61]], "H": [[5.266, 5.802, 9.35], [2.897, 0.621, 10.049], [6.637, 4.689, 0.934], [1.44, 2.564, 3.134], [2.397, 5.468, 3.339], [3.994, 10.235, 7.91], [0.492, 8.658, 4.594], [3.855, 2.062, 8.262], [4.614, 9.553, 3.663], [4.074, 0.357, 6.069], [4.309, 3.434, 2.357], [6.578, 5.255, 2.761], [7.682, 0.048, 9.693], [2.598, 6.192, 6.006], [6.802, 9.666, 3.811], [3.599, 7.436, 7.318], [0.513, 6.391, 1.465], [1.65, 9.137, 8.704], [3.8, 5.657, 1.231], [8.936, 0.06, 4.982], [2.782, 7.383, 3.025], [1.921, 0.84, 8.043], [2.789, 2.819, 0.004], [1.323, 4.251, 2.087], [6.826, 9.661, 1.72], [3.376, 0.853, 3.617], [4.642, 1.151, 1.46], [5.962, 1.914, 3.859], [5.425, 6.211, 6.688], [6.181, 4.01, 8.054], [4.794, 8.563, 5.682], [1.525, 7.401, 6.479], [2.136, 10.153, 2.22], [1.108, 0.325, 0.641], [3.6, 4.95, 8.41]], "Si": [[10.132, 1.104, 4.116], [9.126, 0.114, 2.262], [9.019, 8.173, 2.472], [1.197, 3.702, 8.258], [0.405, 7.945, 0.916], [1.343, 5.809, 9.363], [7.657, 4.486, 5.045], [7.439, 2.481, 10.372], [7.915, 7.536, 0.334], [6.447, 0.754, 9.235], [9.356, 4.858, 3.509], [6.817, 1.175, 6.959], [5.749, 6.307, 3.427], [8.722, 2.474, 6.383], [0.77, 0.943, 6.256]]}}, "structure_relaxed_by_dft": {"cubic_cell_side_angstrom": 10.392, "positions_angstrom": {"B": [[1.754, 3.89, 5.171], [8.705, 9.398, 5.684], [4.151, 1.58, 5.965], [2.433, 2.215, 5.589], [1.613, 2.541, 9.858], [4.161, 3.377, 3.582], [2.505, 3.643, 6.717], [9.2, 2.036, 10.204], [7.875, 7.221, 7.63], [10.219, 2.115, 7.526], [5.784, 3.952, 5.432], [5.389, 8.418, 8.944], [4.538, 5.03, 4.494], [8.812, 6.72, 8.994], [4.858, 5.198, 6.165], [10.069, 8.208, 5.455], [8.108, 6.504, 5.983], [8.303, 9.042, 7.484], [3.672, 1.828, 4.344], [9.356, 4.903, 6.379], [3.977, 9.48, 8.842], [8.995, 5.41, 10.16], [5.072, 7.693, 1.983], [4.376, 0.006, 1.329], [3.801, 4.54, 7.355], [5.54, 2.482, 6.406], [3.332, 7.914, 2.194], [9.438, 2.913, 4.209], [2.958, 7.011, 9.816], [0.391, 4.044, 1.422], [0.471, 7.638, 6.904], [7.73, 4.386, 0.331], [2.38, 8.201, 0.704], [4.419, 9.214, 2.611], [3.074, 5.16, 5.734], [5.116, 9.798, 10.173], [2.608, 8.642, 9.394], [2.923, 9.556, 1.778], [5.285, 2.364, 4.681], [9.485, 9.667, 8.512], [2.438, 2.916, 3.905], [0.469, 8.657, 8.328], [0.043, 4.242, 5.036], [6.864, 7.338, 4.884], [5.973, 8.538, 5.941], [5.702, 9.263, 1.433], [9.119, 4.758, 1.491], [10.275, 9.384, 6.835], [6.587, 8.435, 7.636], [8.888, 3.645, 9.45], [3.224, 9.964, 0.027], [9.533, 3.806, 7.869], [1.105, 1.508, 8.567], [2.929, 4.584, 3.988], [6.526, 6.995, 6.579], [9.756, 0.931, 8.823], [9.452, 6.509, 7.144], [5.841, 7.974, 0.251], [0.435, 1.277, 10.151], [9.469, 3.012, 1.476], [7.184, 9.108, 4.824], [8.395, 1.629, 1.373], [4.072, 2.794, 7.352], [9.087, 2.043, 2.867], [3.8, 7.791, 8.465], [7.135, 9.792, 6.515], [0.182, 2.953, 0.163], [0.09, 6.966, 8.492], [5.435, 3.974, 7.225], [8.539, 7.9, 4.61], [0.144, 5.482, 0.62], [8.622, 2.22, 8.299], [3.892, 6.786, 0.913], [9.735, 8.184, 9.586], [4.748, 6.896, 9.662]], "H": [[5.243, 5.856, 9.373], [2.67, 0.569, 10.16], [6.81, 5.114, 0.071], [1.728, 2.463, 3.046], [2.502, 5.323, 3.166], [3.889, 10.309, 8.008], [0.514, 8.474, 4.622], [3.919, 2.223, 8.389], [4.594, 9.526, 3.734], [4.187, 0.432, 6.258], [4.595, 3.386, 2.466], [6.615, 5.416, 2.702], [7.592, 0.095, 9.794], [2.572, 6.217, 5.879], [6.894, 9.792, 3.893], [3.584, 7.459, 7.352], [0.549, 6.321, 1.502], [1.595, 9.174, 8.739], [3.781, 5.647, 1.267], [9.017, 0.064, 5.123], [2.756, 7.343, 3.066], [1.887, 0.768, 7.992], [2.678, 2.689, 10.367], [1.074, 3.986, 2.378], [6.772, 9.687, 1.77], [3.578, 0.841, 3.711], [4.499, 1.175, 1.528], [6.145, 1.789, 4.077], [5.407, 6.294, 6.696], [6.228, 4.279, 8.066], [4.814, 8.702, 5.757], [1.566, 7.335, 6.582], [2.015, 10.132, 2.306], [0.635, 0.419, 0.566], [3.554, 5.092, 8.37]], "Si": [[10.343, 1.002, 3.987], [8.971, 0.037, 2.316], [8.974, 8.059, 2.489], [1.214, 3.695, 8.208], [0.386, 7.894, 0.951], [1.38, 5.788, 9.427], [7.603, 4.562, 5.039], [6.999, 2.529, 0.44], [7.912, 7.631, 0.22], [6.324, 0.794, 9.434], [9.213, 4.865, 3.494], [6.918, 1.323, 7.238], [5.737, 6.401, 3.42], [8.981, 2.879, 6.108], [0.92, 0.88, 6.216]]}}, "run_times": ["melt and quenches on learned NEPs in LAMMPS, and an anneal on PET-MAD-S 1.6, 6 runs (125 atoms): 7,344 to 7,762 s each on 4 vCPUs (AMD EPYC).", "r²SCAN+rVV10 relaxation in VASP, 6 runs (125 atoms): 363 to 959 s each on 16 vCPUs (AMD EPYC, Intel Xeon).", "r²SCAN response to a field in VASP, 4 runs (125 atoms): 583 to 1,073 s each on 16 vCPUs (AMD EPYC).", "r²SCAN+rVV10 force constants in VASP, 4 runs (125 atoms): 403 to 610 s each on 16 vCPUs (AMD EPYC, Intel Xeon).", "r²SCAN+rVV10 elastic constants in VASP, 6 runs (125 atoms): 704 to 1,484 s each on 16 vCPUs (AMD EPYC).", "HSE06 levels in VASP, 4 runs (125 atoms): 58 to 87 s each on 16 vCPUs (AMD EPYC).", "r²SCAN optical spectrum in VASP, 4 runs (125 atoms): 275 to 445 s each on 16 vCPUs (AMD EPYC)."]}